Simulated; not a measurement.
{"series": "Responses to fields and strains: Hf0.5Zr0.5O2 with 4 X on cation sites, in a cell of 32 formula units, as a (111) film at 0% strain", "what_changes": "the element X", "about": "These values are gathered from the members' own records, and the series may have further members that aren't given here. A pair of members is compared in the methods that have both. The methods disagree on it if two put it in opposite orders, each by more than any stated margin, and it's otherwise too close to tell if one is within that margin. Signs are counted likewise. A percentage is null where the mean size is within the margin. Agreement between methods doesn't show that they're right.", "quantities": [{"quantity": "the polar phase's static permittivity normal to the film", "methods_and_checks": ["DFT, for one domain at 0 K, from structures that the learned potential PET-MAD proposed. Each functional has its own relaxations. Against measurements, the static permittivity of stress-free cells in r²SCAN+rVV10 had errors of −31 to +145% (8 values) in HfO2 and its alloys and −11 to +27% (6 values) in ZrO2 and its alloys."], "members": [{"member": "Ce", "r²SCAN+rVV10": 25.6, "r²SCAN": 26.5, "PBEsol": 27.2, "LDA": 25.5}, {"member": "Ti", "r²SCAN+rVV10": 26.7, "r²SCAN": 28.2, "PBEsol": 28.1, "LDA": 26.1}], "agreement": {"margin": 0.3, "all methods": {"on_each_member's_sign": {"agree": 2, "disagree": 0}, "on_each_pair's_order": {"agree": 1, "disagree": 0}}, "r²SCAN against r²SCAN+rVV10": {"on_each_member's_sign": {"agree": 2, "disagree": 0}, "on_each_pair's_order": {"agree": 1, "disagree": 0}, "mean_difference": 1.2, "mean_absolute_difference_as_percent_of_the_mean_size": 4.6, "mean_absolute_difference_in_changes_between_members_as_percent_of_their_mean_size": 54.5}, "PBEsol against r²SCAN+rVV10": {"on_each_member's_sign": {"agree": 2, "disagree": 0}, "on_each_pair's_order": {"agree": 1, "disagree": 0}, "mean_difference": 1.5, "mean_absolute_difference_as_percent_of_the_mean_size": 5.7, "mean_absolute_difference_in_changes_between_members_as_percent_of_their_mean_size": 18.2}, "LDA against r²SCAN+rVV10": {"on_each_member's_sign": {"agree": 2, "disagree": 0}, "on_each_pair's_order": {"agree": 1, "disagree": 0}, "mean_difference": -0.35, "mean_absolute_difference_as_percent_of_the_mean_size": 1.3, "mean_absolute_difference_in_changes_between_members_as_percent_of_their_mean_size": 45.5}}}, {"quantity": "the polar phase's e33, in C/m²", "methods_and_checks": ["DFT, for one domain at 0 K, from structures that the learned potential PET-MAD proposed. Each functional has its own relaxations. Signs are for an axis along the polarisation, as counted from the fluorite structure. This quantity wasn't checked against measurements in HfO2 or ZrO2."], "members": [{"member": "Ce", "r²SCAN+rVV10": -1.57, "r²SCAN": -1.39, "PBEsol": -1.44, "LDA": -1.6}, {"member": "Ti", "r²SCAN+rVV10": -2.26, "r²SCAN": -2.27, "PBEsol": -2.08, "LDA": -1.88}], "agreement": {"margin": 0.015, "all methods": {"on_each_member's_sign": {"agree": 2, "disagree": 0}, "on_each_pair's_order": {"agree": 1, "disagree": 0}}, "r²SCAN against r²SCAN+rVV10": {"on_each_member's_sign": {"agree": 2, "disagree": 0}, "on_each_pair's_order": {"agree": 1, "disagree": 0}, "mean_difference": 0.085, "mean_absolute_difference_as_percent_of_the_mean_size": 5.0, "mean_absolute_difference_in_changes_between_members_as_percent_of_their_mean_size": 27.5}, "PBEsol against r²SCAN+rVV10": {"on_each_member's_sign": {"agree": 2, "disagree": 0}, "on_each_pair's_order": {"agree": 1, "disagree": 0}, "mean_difference": 0.155, "mean_absolute_difference_as_percent_of_the_mean_size": 8.1, "mean_absolute_difference_in_changes_between_members_as_percent_of_their_mean_size": 7.2}, "LDA against r²SCAN+rVV10": {"on_each_member's_sign": {"agree": 2, "disagree": 0}, "on_each_pair's_order": {"agree": 1, "disagree": 0}, "mean_difference": 0.175, "mean_absolute_difference_as_percent_of_the_mean_size": 10.7, "mean_absolute_difference_in_changes_between_members_as_percent_of_their_mean_size": 59.4}}}, {"quantity": "the polar phase's d33 with its plane clamped, in pm/V", "methods_and_checks": ["DFT, for one domain at 0 K, from structures that the learned potential PET-MAD proposed. Each functional has its own relaxations. Signs are for an axis along the polarisation, as counted from the fluorite structure. This quantity wasn't checked against measurements in HfO2 or ZrO2."], "members": [{"member": "Ce", "r²SCAN+rVV10": -2.51, "r²SCAN": -2.86, "PBEsol": -2.26, "LDA": -1.77}, {"member": "Ti", "r²SCAN+rVV10": -3.86, "r²SCAN": -5.2, "PBEsol": -3.52, "LDA": -2.14}], "agreement": {"margin": 0.05, "all methods": {"on_each_member's_sign": {"agree": 2, "disagree": 0}, "on_each_pair's_order": {"agree": 1, "disagree": 0}}, "r²SCAN against r²SCAN+rVV10": {"on_each_member's_sign": {"agree": 2, "disagree": 0}, "on_each_pair's_order": {"agree": 1, "disagree": 0}, "mean_difference": -0.845, "mean_absolute_difference_as_percent_of_the_mean_size": 26.5, "mean_absolute_difference_in_changes_between_members_as_percent_of_their_mean_size": 73.3}, "PBEsol against r²SCAN+rVV10": {"on_each_member's_sign": {"agree": 2, "disagree": 0}, "on_each_pair's_order": {"agree": 1, "disagree": 0}, "mean_difference": 0.295, "mean_absolute_difference_as_percent_of_the_mean_size": 9.3, "mean_absolute_difference_in_changes_between_members_as_percent_of_their_mean_size": 6.7}, "LDA against r²SCAN+rVV10": {"on_each_member's_sign": {"agree": 2, "disagree": 0}, "on_each_pair's_order": {"agree": 1, "disagree": 0}, "mean_difference": 1.23, "mean_absolute_difference_as_percent_of_the_mean_size": 38.6, "mean_absolute_difference_in_changes_between_members_as_percent_of_their_mean_size": 72.6}}}, {"quantity": "the tetragonal phase's static permittivity normal to the film, with its fourfold axis at about 55° to the film's normal", "methods_and_checks": ["DFT, for one domain at 0 K, from structures that the learned potential PET-MAD proposed. Each functional has its own relaxations. Against measurements, the static permittivity of stress-free cells in r²SCAN+rVV10 had errors of −31 to +145% (8 values) in HfO2 and its alloys and −11 to +27% (6 values) in ZrO2 and its alloys."], "members": [{"member": "Ce", "note": "In r²SCAN+rVV10, r²SCAN and PBEsol the tetragonal cell has distorted with the cell's own period, and only 54 to 61% of the Hf and Zr that could have eight bonds keep them. That can halve its permittivity. The other methods are in a less distorted form.", "r²SCAN+rVV10": 37.3, "r²SCAN": 39.6, "PBEsol": 38.7, "LDA": 43.8}, {"member": "Ti", "note": "In every method the tetragonal cell has distorted with the cell's own period, and only 50 to 57% of the Hf and Zr that could have eight bonds keep them. That can halve its permittivity.", "r²SCAN+rVV10": 63.4, "PBEsol": 97.9, "LDA": 83.9}], "agreement": {"margin": 0.6, "all methods": {"on_each_member's_sign": {"agree": 2, "disagree": 0}, "on_each_pair's_order": {"agree": 1, "disagree": 0}}, "PBEsol against r²SCAN+rVV10": {"on_each_member's_sign": {"agree": 2, "disagree": 0}, "on_each_pair's_order": {"agree": 1, "disagree": 0}, "mean_difference": 18.0, "mean_absolute_difference_as_percent_of_the_mean_size": 35.7, "mean_absolute_difference_in_changes_between_members_as_percent_of_their_mean_size": 126.8}, "LDA against r²SCAN+rVV10": {"on_each_member's_sign": {"agree": 2, "disagree": 0}, "on_each_pair's_order": {"agree": 1, "disagree": 0}, "mean_difference": 13.5, "mean_absolute_difference_as_percent_of_the_mean_size": 26.8, "mean_absolute_difference_in_changes_between_members_as_percent_of_their_mean_size": 53.6}}}]}